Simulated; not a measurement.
{"formula": "V5RhPd4", "space_group": "P4/mmm", "property": "orbital make-up of the electronic states", "method": {"name": "r²SCAN, with Löwdin's projections of the states", "program": "our DFT code", "known_error": "In our tests on 61 crystals, our DFT code and VASP agreed within 0.05 eV on a centre and 1 point on a share nine times in ten, but another choice of orbitals often changes a share by 10 to 60% of itself, and typically moves a centre by 0.1 eV, or by 0.3 for an early metal's d and 0.7 for a metal's p."}, "notes": ["Our DFT code projects the states on free atoms' orbitals, made orthogonal by Löwdin's method, and our own script averages over energy, so counts and shares are approximate.", "A shell's centre is the mean energy of the middle 80% of its filled states, over all its element's atoms, and its marks are the means around their 10% and 90% points. Its count includes its share of the bonds, so a formally empty shell has one too.", "Energies are from the Fermi level, and states are counted down to −12 eV, or −17 for V 3d. A shell may have gaps between its marks, so its centre is a mean and needn't be a level. Weight in a distant band can pull a mark far out, and the centre too.", "Densities of states are of both spins, and are converged to about 5%, except beside narrow peaks and in dips. Those at the Fermi level are averaged over about 0.1 eV, so beside a steep edge they take in its tail.", "The rest of the states lies in shells that aren't named, such as most elements' outer s, or in no orbital, as between the atoms. Most metals' empty p shells aren't projected on, so their neighbours' counts and shares take in part of that weight.", "The remaining notes are on the crystal's structure and ground state.", "r²SCAN can give a metal moments that are too large, or that the real one lacks, and can choose the wrong order."], "values": {"filled_shells": {"V 3d": {"electrons_per_atom": 3.8, "centre_eV": -1.66, "lower_mark_eV": -4.6, "upper_mark_eV": -0.3}, "Rh 4d": {"electrons_per_atom": 8.2, "centre_eV": -3.26, "lower_mark_eV": -4.9, "upper_mark_eV": -1.2}, "Pd 4d": {"electrons_per_atom": 9.2, "centre_eV": -3.82, "lower_mark_eV": -5.3, "upper_mark_eV": -1.9}}, "states_at_the_fermi_level_per_eV_per_atom": 0.8, "mean_states_per_eV_per_atom_in_ranges_from_the_fermi_level": {"−1.5 to 0 eV": 1.12, "−0.3 to 0 eV": 0.97, "0 to 0.3 eV": 0.94, "0 to 1.5 eV": 0.87}, "shares_at_the_fermi_level_percent": {"V 3d": 70, "Pd 4d": 16, "Rh 4d": 3, "the rest": 10}, "states_at_the_fermi_level_per_eV_per_atom_of_its_element": {"V 3d": 1.12, "Rh 4d": 0.26, "Pd 4d": 0.33}}, "structure": {"cell": {"a": 2.711, "c": 19.167}, "sites": [["V", "1a", 0, 0, 0], ["V", "2g", 0, 0, 0.2022], ["V", "2g", 0, 0, 0.4055], ["Rh", "1d", 0.5, 0.5, 0.5], ["Pd", "2h", 0.5, 0.5, 0.1012], ["Pd", "2h", 0.5, 0.5, 0.3032]], "relaxed_in": "r²SCAN", "starting_structure": "a calculated one from the Alexandria database"}, "ground_state": {"method": "r²SCAN", "program": "our DFT code", "energy_above_hull_meV_per_atom": 73, "magnetic_order": "antiferromagnetic"}, "notes_on_the_results": {"notes": ["Within 1.5 eV of the Fermi level the density of states, per eV and atom and averaged over about 0.1 eV, is highest (1.37) at the upper end of that range. Within 1.5 eV of the Fermi level it is lowest (0.48) at +1.10 eV."]}, "run_times": {"this_property": ["Our DFT code, r²SCAN single point with density of states (20 atoms, 243 k-points, 1,156-point k-mesh for the density of states, spin-polarised): 99 s on 16 vCPUs (Intel Xeon)."]}}